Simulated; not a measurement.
{"formula": "Sn3GeSe4", "space_group": "Pm", "property": "point defect", "of": {"defect": "I on Se's site", "site": ["Se", "1a", 0.3972, 0, 0.2528]}, "method": {"name": "HSE06 supercell at one k-point, with the atoms held where r²SCAN+rVV10 left them after a search in PBEsol, and corrected for its size", "program": "VASP 6.6.1, with our DFT code for the band gap and the permittivities, and pydefect 0.10.1 for the correction"}, "notes": ["Charges from +3 to −1 were calculated, in a supercell of 48 atoms whose images lie 10.0 Å apart. There, at one mean-value k-point, away from Γ, VASP relaxed 18 defect structures with PBEsol, and then, with r²SCAN+rVV10, the best at each charge that the defect held. A relaxation stops, often at its first step in the second functional, once it is predicted to gain under 4 meV more in the first or 8 meV in the second, and that gain is counted. One that runs out of steps may have up to 50 meV left. The size correction (after Kumagai and Oba) uses a static permittivity of 24 to 34 by axis. Of three sites it is on the one that is lowest at a charge of +1, by 0.01 and 0.02 eV in PBEsol. Its other charges were started only there, and on another site its levels may differ. Of the four sites that Se has, only three were calculated.", "Only the nearest neighbours are listed, so longer bonds may be left out.", "A shallow level's depth isn't the hybrid's own, since the model takes its mass and permittivity from the study in r²SCAN."], "caution": "Some of these results are doubtful; see the notes after them.", "values": {"host_band_gap_eV": 0.95, "stable_charges": [1, 0], "transition_levels": [{"charges": "+1/0", "above_valence_band_eV": 0.95, "below_conduction_band_eV": 0.0, "kind": "shallow donor"}]}, "structure": {"cell": {"a": 4.579, "b": 4.039, "c": 11.367, "beta": 90.19}, "sites": [["Sn", "1a", 0, 0, 0], ["Sn", "1a", 0.2706, 0, 0.4906], ["Sn", "1b", 0.4959, 0.5, 0.7297], ["Ge", "1b", 0.7556, 0.5, 0.2351], ["Se", "1a", 0.3972, 0, 0.2528], ["Se", "1a", 0.8991, 0, 0.7574], ["Se", "1b", 0.4025, 0.5, 0.9668], ["Se", "1b", 0.8691, 0.5, 0.4547]], "relaxed_in": "r²SCAN+rVV10", "starting_structure": "a calculated one from the Open Quantum Materials Database"}, "ground_state": {"method": "r²SCAN+rVV10", "program": "our DFT code", "energy_above_hull_meV_per_atom": 14, "magnetic_order": "none"}, "notes_on_the_results": {"notes": ["VASP then ran HSE06 on three of the defect's structures and on the perfect cell, with the atoms held. Those are the states that were stable in r²SCAN or might become so, and the hybrid hasn't tested any other charge. The valence-band top is the perfect cell's highest level, moved by r²SCAN's step from its k-point to the true top, and the gap of 0.9 eV is HSE06's by our DFT code. These values leave out spin–orbit coupling, which narrows the ground state's gap by 0.03 eV.", "As the Fermi level rises through the gap, the defect's charge goes from +1 to 0. (+1/0) is shallow: no deeper state of its electron was found, and a hydrogen-like model with a calculated band mass of 0.27 free-electron masses binds it by under 0.01 eV. No negative state was found to be stable in the gap.", "Counting from the valence-band top, the study from r²SCAN+rVV10's energies, in the same gap, has (+1/0) shallow, under 0.01 eV from the conduction-band bottom by a hydrogen-like model.", "At a charge of +1, it has 4 Ge at 2.95 to 3.59 Å and 2 Sn at 3.16 to 3.43 Å, where Se had 4 Ge at 2.61 to 3.57 Å and 2 Sn at 2.77 to 3.40 Å.", "At a charge of −1 the extra electrons spread widely from each of the search's usual starting structures that settled in PBEsol, whose conduction band lies too low. So four distorted starting structures were relaxed again at a k-point where that band lies 0.10 eV higher. The lowest structure that kept those electrons localised wasn't the best at that charge back at the usual k-point. A DX centre isn't ruled out.", "The remaining notes are on the crystal's structure and ground state.", "At its size, the gap in r²SCAN+rVV10 is typically 20 to 40% too narrow, by our tests, and can be under half the real one."], "on_the_method": {"known_error": "Twenty donors' levels were 0.13 eV from measured ones on average, but the eight deeper than 0.1 eV were 0.3 off and the worst 1.2."}}, "run_times": {"this_property": ["Our DFT code, r²SCAN single point, 2 runs (8 atoms): 15 s (50 k-points) and 37 s (192 k-points) on 4 vCPUs (AMD EPYC).", "Our DFT code, r²SCAN single point with band energies (8 atoms, 100 k-points, bands at 178 k-points): 15 s on 16 vCPUs (AMD EPYC).", "Our DFT code, r²SCAN single point with band energies, 2 runs (8 atoms, 100 k-points): 30 s (bands at 56 k-points) and 32 s (bands at 68 k-points) on 4 vCPUs (AMD EPYC).", "Our DFT code, HSE06 single point with band energies (8 atoms, 72 k-points, bands at 6 k-points): 3.5 min on 16 vCPUs (AMD EPYC).", "Our DFT code, r²SCAN single point with band energies (8 atoms, 96 k-points, bands at 4 k-points): 16 s on 4 vCPUs (AMD EPYC).", "Our DFT code, r²SCAN DFPT Γ-point phonons, permittivity and Born charges with their ground state (8 atoms, 100 k-points, 840-point k-mesh for the density and further k-points of its own for the field's response): 3.2 min on 16 vCPUs (AMD EPYC).", "pydefect, finite-size charge corrections, 19 runs: 2 to 3 s each on 4 vCPUs (AMD EPYC), summing to 44 s.", "Its runs, timed or not, include those on the perfect crystal, and the semilocal search for the defect's structures."]}}